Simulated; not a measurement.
{"formula": "Sc2In3PuTe6", "space_group": "C2/m", "property": "altermagnetism and spin splitting", "method": {"name": "r²SCAN+rVV10", "program": "dft", "known_error": "Its classing of a given order agreed with a second analysis for all 137 antiferromagnets in our tests, so it is as sure as the calculated order and structure."}, "notes": ["In the calculated order, spins are opposed in all of the Pu–Pu pairs at 7.44 Å and in none at 7.48 Å. The real crystal's pattern can be another.", "The values leave out spin–orbit coupling.", "The remaining notes are on the crystal's structure and ground state.", "A partly filled 5f shell has several states in r²SCAN, and a calculation can end in one that is up to 0.1 eV per atom above the lowest, with another gap and another ranking of the magnetic orders.", "The moments on plutonium are the spins alone, without the orbital moment, which opposes the spin and is usually as large or larger. The real moments on plutonium, and their order, may be quite different, or they may vanish. With five 5f electrons plutonium's real moment is about 1 μB at most, and with six it is zero, so a larger spin here doesn't mean a larger real moment.", "r²SCAN+rVV10 can choose the wrong magnetic order, or give one to a crystal that really has none."], "caution": "The crystal's structure or ground state is in some doubt; see the notes after the results.", "structure": {"cell": {"a": 7.481, "b": 12.866, "c": 8.244, "beta": 107.39}, "sites": [["Sc", "4g", 0, 0.1677, 0], ["In", "2c", 0, 0, 0.5], ["In", "4h", 0, 0.3385, 0.5], ["Pu", "2b", 0, 0.5, 0], ["Te", "4i", 0.2188, 0, 0.2121], ["Te", "8j", 0.2485, 0.325, 0.2185]], "relaxed_in": "r²SCAN+rVV10", "starting_structure": "a calculated one from the Alexandria database"}, "values": {"is_altermagnet": false, "largest_spin_moment_within_a_sphere_μB": 5.04}, "ground_state": {"method": "r²SCAN+rVV10", "program": "dft", "energy_above_hull_meV_per_atom": 40, "magnetic_order": "antiferromagnetic"}, "notes_on_the_results": {"notes": ["It isn't an altermagnet, since a translation takes one spin's atoms to the other's, which makes the two spins' bands the same at every k-point. None of the orders that were searched is one.", "The remaining notes are on the crystal's structure and ground state.", "The ground state's band edges weren't searched for again with spin–orbit coupling, so its gap with that may be too wide.", "In r²SCAN+rVV10, a gap as narrow as this crystal's is often half the real one, or less."]}}